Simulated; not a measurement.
{"formula": "LaFe2Si2", "space_group": "I4/mmm", "property": "magnetocrystalline anisotropy and orbital moments", "method": {"name": "r²SCAN with spin–orbit coupling, in the projected form, by second variation, summed by tetrahedra", "program": "dft", "known_error": "On 20 ferromagnetic metals in our tests, given their measured structures and orders, it had the measured easy direction for 16 and the anisotropy constant within a factor of two for 10, but another order can reverse its sign. r²SCAN has no unique form for spins that can tilt. On 60 random magnets with small cells, in the DFT code but with smearing, older PAW data and coarser k-meshes, the spin–orbit part in its multicollinear form, which we trust less, differed from the projected form's by a median of 21%, and had the other sign for 6. In the projected form, second variation came within 10% of self-consistent runs for 56 of the 58 of those that had both."}, "notes": ["These values belong to the calculated collinear order, which may well not be the real one, and another order would have others.", "In the calculated order, spins are opposed in half of the Fe–Fe pairs at 2.91 Å and in all at 4.12 Å. The real crystal's pattern can be another.", "The anisotropy is for 0 K, and includes the dipolar energy. We haven't tested the orbital moments against measurements.", "The remaining notes are on the crystal's structure and ground state.", "r²SCAN puts the magnetic metals Cr, Fe and Co too low in energy beside many of their compounds, so one that has been made can seem unstable, most of all where that element is among its competing phases.", "r²SCAN can give a metal moments that are too large, or that the real one lacks, and can choose the wrong order."], "caution": "The crystal's structure or ground state is in some doubt; see the notes after the results.", "values": {"anisotropy_constant_MJ_per_m3": 0.097, "anisotropy_energy_meV_per_magnetic_atom": 0.026, "easy_axis": "[1 −1 0]", "hard_axis": "c", "direction_is_clear_of_the_k_point_error": true, "orbital_moments_μB": {"spins along [1 −1 0]": {"Fe": 0.068}, "spins along [110]": {"Fe": 0.059}}}, "structure": {"cell": {"a": 4.116, "c": 10.124}, "sites": [["La", "2a", 0, 0, 0], ["Fe", "4d", 0, 0.5, 0.25], ["Si", "4e", 0, 0, 0.3687]], "relaxed_in": "r²SCAN", "starting_structure": "a calculated one from the Materials Project"}, "ground_state": {"method": "r²SCAN", "program": "dft", "energy_above_hull_meV_per_atom": 26, "magnetic_order": "antiferromagnetic"}, "notes_on_the_results": {"notes": ["Spin–orbit coupling is added to the collinear state by second variation. In r²SCAN the spin moments within atomic spheres are Fe ±2.43 μB.", "The easiest direction is [1 −1 0]. Spins along [110] cost 0.0258 meV per magnetic atom more, and along c, the hardest, 0.0571. The barrier between the first two is K = 0.097 MJ/m³, to within about 0.008 from the k-points and how they are summed. The order has less symmetry than the crystal, and this is for the domain whose spins are reversed by the shortest step along [1 −1 1] and kept by that along [111].", "In meV per magnetic atom, the energy along [110] less that along [1 −1 0] is made of +0.091 from spin–orbit coupling in second variation with smearing, +0.000 from removing the smearing and −0.065 from the dipolar fields between the atoms (without a sample's shape). Half the change in each element's spin–orbit energy is La +0.005, Fe +0.081, Si +0.002. That splits what two elements cause together equally between them, and would add up to the first part if second order were exact.", "Orbital moments are means over a site's atoms, projected on orthogonalised (Löwdin) atomic orbitals, in second variation, and positive where parallel to the atom's spin.", "The dipolar part is summed over the spin density of the run without spin–orbit coupling. It leaves out each atom's field on itself, taking an atom to be all the points that lie nearest to it. With touching spheres as the atoms, it would be −0.060 meV per magnetic atom, in place of −0.065.", "In its projected form, r²SCAN sees the spin density only along the direction that is being tested, so a tilt of the spins away from that direction has no exchange field.", "The finest k-mesh has 2,400 points. The directions' energies are summed on it by tetrahedra, which have no smearing but converge more slowly with the k-mesh. The density, the spin and orbital moments and the elements' shares have a Gaussian smearing of 0.1 eV. The PAW data and the cutoff, of 561 eV, are the defaults of the DFT code.", "The remaining notes are on the crystal's structure and ground state.", "In its magnetic order, a distortion strains the crystal by up to 1.6%, which is averaged out in the structure that is given."]}, "run_times": {"this_property": ["r²SCAN single point (10 atoms, 300 k-points, spin-polarised): 48 s on 4 vCPUs (Intel Xeon).", "NumPy and SciPy, dipolar sum over the spin density: 7 s on 4 vCPUs (Intel Xeon).", "r²SCAN single point with force-theorem magnetic anisotropy, continued from the converged state (10 atoms, 300 k-points, 2,400-point k-mesh for the non-self-consistent bands, spin-polarised): 14 min on 4 vCPUs (Intel Xeon).", "Together these used 59 vCPU-minutes."]}}